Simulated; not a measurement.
{"title": "On Co(0001) with an adatom, one Co atom takes 1 HCOO", "sort": "ligands on a metal's adatom", "process": "A model of a step in thermal atomic layer etching. Materials and reagents are varied systematically, so this pair needn't be a known or workable etch.", "surface": "Co(0001) with an adatom. The reacting atom is the added Co. It starts with 3 Co as neighbours.", "notation": "Each energy is that of its equation's right side less the left, so it's negative where energy is released. What isn't in square brackets is a gas.", "series": [{"series": "On metals with an adatom, a metal atom takes 1 HCOO", "what_changes": "the surface", "here": "Co(0001) with an adatom"}, {"series": "On Co(0001) with an adatom, one Co atom takes 1 of an anionic ligand", "what_changes": "the ligand", "here": "HCOO"}, {"series": "On Co(0001) with an adatom, one Co atom takes one HCOO after another", "what_changes": "their number", "here": 1}], "method": {"slab": "The slab was cut from the crystal at r²SCAN+rVV10's lattice, with 3 atomic layers, of which the lowest is held at the bulk's places. One further atom sits where the crystal would go on. For this record DFT relaxed all but the 25 held atoms of the slab's 76 (Co₇₆), in a periodic cell of 12.32 by 12.32 Å at 60° (1.31 nm²) that is 25 Å high.", "dft": "Plane-wave PAW DFT in our DFT code, with a cutoff of 570 eV (around which the plane waves fade out), a 3×3 mesh of k-points centred on Γ, Gaussian smearing of 0.1 eV and a dipole correction. Each gas is one molecule in a box, at the same cutoff. Structures were converged on r²SCAN+rVV10's own forces, to 0.03 eV/Å unless a doubt says otherwise, by our optimiser, in which a learned potential only chooses the next point. Each energy is then a single point with a search for lower electronic states, magnetic ones included. That search keeps the metal's magnetic order.", "search": "Each changed surface was searched with the potential PET-MAD-S 1.6, learned from r²SCAN without spin, with D3(BJ) added, in 144 relaxations from random starts, short hot dynamics and ligands placed anew. The lowest forms were then annealed and ranked again by a second learned potential, for further starts. Only forms in which every ligand is whole and bonded to the reacting atom, and no other metal atom has moved by over 1.6 Å, were counted. Each ligand also had to be no more than 0.3 Å further from the adatom than from the terrace. Molecules' shapes and spins were searched with the learned potential OrbMol-v2. DFT relaxed the lowest one or few of each, and its own lowest is given. A lower form may exist.", "crystal": "The bulk crystal is Co in the space group P6_3/mmc, relaxed in r²SCAN+rVV10, with a 22×22×12 mesh of k-points."}, "known_errors": ["This sort of step hasn't been checked against measurements on surfaces.", "A search with twice the effort and another seed led DFT to a form of one of the changed surfaces over 0.1 eV lower in 11 of 46 repeated cases (by up to 1.33 eV). Those repeats were made without any deeper search. On halides, slabs with 1.5 to 2.1 times the atoms changed 12 cases' energies by 0.076 eV on average (2.1% of their mean size), and by at most 0.22. VASP, on the same structures and where it found the same total moments, changed 26 cases' energies by 0.035 eV on average (1.3% of their mean size), and by at most 0.18. A finer k-mesh changed 24 cases' energies by 0.007 eV on average (0.2% of their mean size), and by at most 0.08.", "Molecules and crystals passed our check of the changes between like cases, against measured or tabulated enthalpies, which include the vibrations that these energies lack. r²SCAN+rVV10's mean errors, with their shares of the enthalpies' mean size, were 0.17 eV (5%) for 19 sublimations of halides, 0.10 eV (9%) for 13 gaseous dimers and adducts, 0.31 eV (33%) for 9 gas reactions that each exchange two to four F for Cl (half of it from InF₃ alone) and 0.33 eV (35%) for 4 reactions that form gaseous acetylacetonates. In the first two groups its values mostly lie above the enthalpies. On r²SCAN+rVV10's structures the four shares were 4, 8, 50 and 52% in HSE06-D3(BJ); 11, 10, 39 and 46% in rev-vdW-DF2; 43, 42, 41 and 53% in RPBE; 4, 5, 35 and 24% in ωB97M-V.", "Energies are electronic ones, extrapolated to no smearing, with no zero-point, thermal or entropy terms and no spin–orbit coupling. They hold for this slab and coverage, and the slab's size wasn't varied for this case.", "These are differences between minima. No barrier was calculated, nor any decomposition of the ligands, and each gas is the one written molecule, though some would condense or form larger ones."], "values": [{"quantity": "energy to take up the last ligand from its acid", "definition": "[the starting surface] + HCOOH → [the surface with 1 HCOO on its Co atom] + 0.5 H₂", "eV": {"r²SCAN+rVV10": -1.76, "rev-vdW-DF2": -1.28, "RPBE": -0.72}}, {"quantity": "energy for the atom to leave with its ligands", "definition": "[the surface with 1 HCOO on its Co atom] → [the surface without its Co atom] + Co(HCOO)", "eV": {"r²SCAN+rVV10": 4.51, "rev-vdW-DF2": 4.12, "RPBE": 3.2}, "agreement": "The 2 methods with dispersion agree on the sign, and span 0.39 eV, or 9% of r²SCAN+rVV10's value. RPBE, without dispersion, has the same sign as r²SCAN+rVV10."}, {"quantity": "energy of the whole removal from this site", "definition": "[the starting surface] + HCOOH → [the surface without its Co atom] + Co(HCOO) + 0.5 H₂", "eV": {"r²SCAN+rVV10": 2.75, "rev-vdW-DF2": 2.84, "RPBE": 2.49}, "agreement": "The 2 methods with dispersion agree on the sign, and span 0.09 eV, or 3% of r²SCAN+rVV10's value. RPBE, without dispersion, has the same sign as r²SCAN+rVV10."}, {"quantity": "energy of the whole removal from the bulk crystal", "definition": "[one Co atom's share of the bulk crystal] + HCOOH → Co(HCOO) + 0.5 H₂", "eV": {"r²SCAN+rVV10": 3.6, "rev-vdW-DF2": 3.91, "RPBE": 3.33}, "agreement": "The 2 methods with dispersion agree on the sign, and span 0.31 eV, or 9% of r²SCAN+rVV10's value. RPBE, without dispersion, has the same sign as r²SCAN+rVV10."}], "notes": ["In the search for the surface with 1 HCOO on its Co atom, the learned potential met a form 0.66 eV below its own lowest, in which a ligand broke up or bonded to another atom than a metal's, and which DFT didn't calculate. That form was passed over, so the state may be metastable."], "states": {"about": "All of these are r²SCAN+rVV10's, unless a key names another method. An atom's number is its place in the cell, and a bonded neighbour is any atom within about 1.3 times the sum of the covalent radii. Atoms' moments are Hirshfeld's. Where a molecule has no bound empty level, its LUMO is a state of its box. A d band's centre is taken from 10 eV below the Fermi level to 5 eV above. The dipole is the whole cell's, and is positive where its positive end is on top. Numbers differ from state to state. Positions are those of the reacting atom, its ligands and their bonded neighbours, or of the atoms around a vacancy, with the vacuum along +z.", "each": [{"state": "the starting surface", "formula": "Co₇₆", "bonded_neighbours_Å": {"Co76": "Co69 2.24, Co68 2.25, Co64 2.25"}, "bonds_that_tie_it_to_the_surface_Å": {"Co76": [2.24, 2.25, 2.25]}, "bader_charges_e": {"Co76": 0.11}, "moments_muB": {"cell": 134.24, "Co76": 2.3}, "work_function_eV": 4.73, "d_band_centres_from_the_fermi_level_eV": {"Co76": -2.08}, "cell's_moment_by_method_muB": {"r²SCAN+rVV10": 134.2, "rev-vdW-DF2": 128.9, "RPBE": 128.9}, "dipole_e_Å": 0.25, "positions_Å": "Co64 9.86 4.18 9.93; Co68 8.59 6.41 9.95; Co69 11.16 6.42 9.93; Co76 9.89 5.67 11.62"}, {"state": "the surface with 1 HCOO on its Co atom", "formula": "Co₇₆CHO₂", "other_starts_relaxed_by_dft_lie_higher_by_eV": [0.03, 0.08, 0.08, 0.09], "bonded_neighbours_Å": {"Co76": "O79 1.89, Co69 2.25, Co68 2.25, Co73 2.41"}, "bonds_that_tie_it_to_the_surface_Å": {"Co76": [2.25, 2.25, 2.41]}, "ligands'_bonds_to_metal_atoms_Å": ["HCOO: O77–Co64 1.99, O79–Co76 1.89"], "rise_from_its_starting_place_Å": 0.02, "bader_charges_e": {"Co76": 0.42, "O77": -1.24, "O79": -1.23, "sum over the ligands": -0.68}, "moments_muB": {"cell": 133.67, "Co76": 2.18, "O77": 0.03, "O79": 0.05}, "work_function_eV": 4.72, "d_band_centres_from_the_fermi_level_eV": {"Co76": -1.98}, "cell's_moment_by_method_muB": {"r²SCAN+rVV10": 133.7, "rev-vdW-DF2": 128.8, "RPBE": 129.2}, "dipole_e_Å": 0.24, "positions_Å": "Co64 9.85 4.34 10.28; Co68 8.56 6.38 9.87; Co69 11.15 6.38 9.87; Co73 9.85 8.56 9.96; Co76 9.85 6.83 11.65; O77 9.87 3.79 12.18; C78 9.88 4.52 13.19; O79 9.88 5.79 13.22; H80 9.89 4.03 14.17"}, {"state": "HCOOH", "formula": "CH₂O₂", "bonded_neighbours_Å": {"H1": "O2 0.97"}, "bader_charges_e": {"H1": 0.59, "O4": -1.21}}, {"state": "H₂", "formula": "H₂", "bonded_neighbours_Å": {"H1": "H2 0.74"}, "bader_charges_e": {"H1": 0.0, "H2": 0.0}}, {"state": "the surface without its Co atom", "formula": "Co₇₅", "moments_muB": {"cell": 129.37}, "work_function_eV": 5.03, "dipole_e_Å": -0.01}, {"state": "Co(HCOO)", "formula": "CoCHO₂", "other_starts_relaxed_by_dft_lie_higher_by_eV": [0.0], "bonded_neighbours_Å": {"Co1": "O2 1.98, O4 2.04, C3 2.31"}, "bader_charges_e": {"Co1": 0.68, "O2": -1.21, "O4": -1.22}, "moments_muB": {"molecule": 2.0, "Co1": 1.93}, "homo_lumo_gap_eV": {"r²SCAN+rVV10": 1.16}, "positions_Å": "Co1 9.42 8.91 8.11; O2 8.62 7.11 7.92; C3 7.48 7.67 7.96; O4 7.37 8.91 8.08; H5 6.58 7.04 7.88"}]}, "run_times": ["r²SCAN+rVV10 relaxation in our DFT code, with the learned potential PET-OMat choosing the steps, 2 runs (75 to 76 atoms): 1,879 to 3,106 s each on 32 vCPUs (AMD EPYC, Intel Xeon).", "r²SCAN+rVV10 single point in our DFT code, with a search for lower electronic states, 7 runs (75 to 80 atoms): 487 to 1,497 s each on 32 vCPUs (AMD EPYC, Intel Xeon).", "rev-vdW-DF2 single point in our DFT code, with a search for lower electronic states, 3 runs (75 to 80 atoms): 205 to 238 s each on 32 vCPUs (AMD EPYC, Intel Xeon).", "RPBE single point in our DFT code, with a search for lower electronic states, 3 runs (75 to 80 atoms): 178 to 315 s each on 32 vCPUs (AMD EPYC, Intel Xeon).", "search for low forms with the learned potential PET-MAD and D3(BJ), 2 runs (75 to 80 atoms): 915 to 1,083 s each on 16 vCPUs (AMD EPYC, Intel Xeon).", "r²SCAN+rVV10 relaxation in our DFT code, with the learned potential PET-MAD choosing the steps, 5 runs (80 atoms): 1,200 to 3,660 s each on 32 vCPUs (AMD EPYC, Intel Xeon).", "anneals by molecular dynamics, and relaxations with a learned potential, and not DFT, 2 runs (75 to 80 atoms): 81 to 102 s each on one shared H100.", "search for a molecule's low forms with the learned potential OrbMol-v2, 3 runs (2 to 5 atoms): 11 to 35 s each on 8 vCPUs (AMD EPYC, Intel Xeon).", "r²SCAN+rVV10 relaxation of a molecule in our DFT code, with the learned potential OrbMol-v2 choosing the steps, 4 runs (2 to 5 atoms): 10 to 308 s each on 16 vCPUs (AMD EPYC).", "r²SCAN+rVV10 single point of a molecule in our DFT code, with a search for lower electronic states, 4 runs (2 to 5 atoms): 37 to 348 s each on 8 vCPUs (AMD EPYC).", "rev-vdW-DF2 single point of a molecule in our DFT code, with a search for lower electronic states, 3 runs (2 to 5 atoms): 16 to 90 s each on 8 vCPUs (AMD EPYC).", "RPBE single point of a molecule in our DFT code, with a search for lower electronic states, 3 runs (2 to 5 atoms): 8 to 58 s each on 8 vCPUs (AMD EPYC).", "r²SCAN+rVV10 single point of the bulk crystal in our DFT code, with a search for lower electronic states (2 atoms): 6 s on 16 vCPUs (AMD EPYC).", "rev-vdW-DF2 single point of the bulk crystal in our DFT code, with a search for lower electronic states (2 atoms): 6 s on 16 vCPUs (AMD EPYC).", "RPBE single point of the bulk crystal in our DFT code, with a search for lower electronic states (2 atoms): 4 s on 16 vCPUs (AMD EPYC)."]}